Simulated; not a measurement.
{"formula": "Ga2TeSe2", "space_group": "I4_1md", "property": "relaxed structure and formation energy", "method": {"name": "r²SCAN+rVV10", "program": "dft", "known_error": "On compounds with a large volume per atom in our tests, it missed measured formation enthalpies by 0.06 eV per atom and volumes by 1.7% on average. Its competing phases and elements may have used any of our builds. Put on one zero, their energies agreed within 0.13 meV per atom in nine of ten, but about one magnetic run in fifty ended in another state."}, "notes": ["A learned potential took the relaxation's first steps, and DFT finished it. No distortion of lower symmetry was looked for, except any that an order of spins or orbitals brings, so the crystal may be unstable against one.", "The values with spin–orbit coupling rest on a further run, with no atom moved. All the others leave it out.", "The hull is built from a list of measured and predicted phases of these elements, in the same method. Most of those were relaxed by a learned potential and then loosely by DFT, which in a few left the potential's cell as it was.", "The formation energy is relative to α-Ga, trigonal Te and trigonal Se.", "Our list of phases has no other structure of this formula, so none was compared.", "The gap in r²SCAN+rVV10 is typically 20 to 30% too narrow, by our tests.", "With spin–orbit coupling a gap in r²SCAN+rVV10 is usually too narrow, so it needn't be nearer the real one than the gap without."], "structure": {"cell": {"a": 7.279, "c": 10.672}, "sites": [["Ga", "8b", 0, 0.2252, 0], ["Te", "4a", 0, 0, 0.5994], ["Se", "8b", 0, 0.2497, 0.2256]], "relaxed_in": "r²SCAN+rVV10", "before_relaxation": {"source": "a calculated one from the Materials Project", "space_group": "I4_1md", "cell": {"a": 7.341, "c": 10.799}, "sites": [["Ga", "8b", 0, 0.2251, 0], ["Te", "4a", 0, 0, 0.6026], ["Se", "8b", 0, 0.2519, 0.2239]]}}, "values": {"formation_energy_eV_per_atom": -0.6, "energy_above_hull_meV_per_atom": 0, "cohesive_energy_eV_per_atom": 3.39, "band_gap_eV": 2.02, "gap_is_direct": false, "least_direct_gap_eV": 2.15, "density_g_per_cm3": 4.99, "volume_Å3_per_atom": 28.27, "magnetic_order": "none", "formation_energy_with_spin_orbit_eV_per_atom": -0.597, "band_gap_with_spin_orbit_eV": 1.85, "least_direct_gap_with_spin_orbit_eV": 1.95, "dimensions_of_bonding": 3, "is_polar": true, "nearest_neighbours_Å": {"Ga–Se": 2.41, "Ga–Te": 2.57}, "neighbours": {"Ga": "3 Se (1 at 2.41 and 2 at 2.46 Å) and 1 Te at 2.57 Å [GaSe₃Te tetrahedron, angles 95 to 125°]", "Te": "2 Ga at 2.57 Å (102° apart)", "Se": "3 Ga (1 at 2.41 and 2 at 2.46 Å)"}, "shortest_distances_of_other_pairs_Å": {"Ga–Ga": 3.28}, "lowest_mixture_of_other_formulas": [{"formula": "Ga2Se3", "space_group": "Cc", "share_of_atoms": 0.667, "formation_energy_eV_per_atom": -0.694, "structure_is_from": "the Materials Project"}, {"formula": "Ga2Te3", "space_group": "Cc", "share_of_atoms": 0.333, "formation_energy_eV_per_atom": -0.382, "structure_is_from": "the Materials Project"}], "energy_above_that_mixture_meV_per_atom": -10}, "measured": ["Measured: volume 28.26 Å³/atom (diffraction)."], "notes_on_the_results": {"notes": ["Through its 1 Te and 3 Se, Ga shares an edge with 1 Ga, and corners with 5 Ga (Ga–Se/Te–Ga 99 to 102°).", "The relaxed crystal is itself among the listed phases, one from the Materials Project, and the Materials Project or the COD lists a sample in its space group.", "No moments survive from a start with parallel spins.", "The band gap is indirect, from Γ to the zone-boundary point k = (0.5, 0, 0.5). The least direct gap lies at Γ. Here k is in the reciprocal axes of the conventional cell."]}, "run_times": {"relaxation_and_ground_state": ["r²SCAN+rVV10 single point, 3 runs (10 atoms): from 5 s (3×3×3 k-mesh) to 24 s (75 k-points, spin-polarised) on 4 vCPUs (Intel Xeon), summing to 47 s.", "r²SCAN+rVV10 relaxation (10 atoms, 75 k-points, 6 steps): 37 s on 4 vCPUs (Intel Xeon 6975P-C).", "r²SCAN+rVV10 single point with band energies, 2 runs (10 atoms, 75 k-points): 15 s (bands at 18 k-points) and 28 s (bands at 43 k-points) on 4 vCPUs (Intel Xeon 6975P-C).", "r²SCAN+rVV10+SOC single point with band energies (10 atoms, 3×3×3 k-mesh, bands at 10 k-points): 34 s on 4 vCPUs (AMD EPYC 9R45).", "r²SCAN+rVV10+SOC single point with band energies (10 atoms, 3×3×3 k-mesh, with a search for the band edges over many further k-points): 12 s on 16 vCPUs (AMD EPYC).", "Together these used 14 vCPU-minutes."]}}